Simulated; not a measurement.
{"formula": "InBO2", "space_group": "P4_1", "property": "spontaneous polarisation and its reversal", "method": {"name": "r²SCAN, by the Berry phase along a path from a relaxed non-polar structure, at 0 K", "program": "The DFT code, with our own scripts for that structure, the path, the branch and the barrier", "known_error": "In our tests on 22 ferroelectric phases, the polarisation at 0 K was typically 28% from the one measured at finite temperature and usually too high, by half or more in all five with barriers under 5 meV per atom. At worst it was 6.6 times the measured one in SrBi₂Ta₂O₉ and 3.5 times in Sn₂P₂S₆, or 1.9 and 2.3 times other published values, which we took up only after seeing those misses. No measurement tests the barrier or the field."}, "notes": ["The polarisation is the change from the reference, a non-polar structure halfway to the reversed crystal, on the one branch that the Berry phase follows over 7 points of a path from there to the crystal, which are interpolated and not relaxed. It is the charge that this route carries, and one that moves other atoms, or turns whole molecules, can give another size or the opposite sign.", "The reference was relaxed with its symmetry held, and is given with its own axes, origin and order of sites.", "The reference is the top of the path. Another route could be easier.", "The ideal field comes from the path's steepest slope of the energy against the polarisation, with the whole crystal turning over at once. Real crystals switch at far lower fields, by moving the walls between domains, if they don't break down first.", "Of four far references that were found, DFT was given only the two that a learned potential, PET-OMat, chose after relaxing each itself. No value here is the potential's.", "References were sought only in the crystal's primitive cell. An antipolar order that needs a larger cell wasn't tried, and could lie far lower, even below the crystal.", "The remaining notes are on the crystal's structure and ground state.", "The gap of an oxide of Zn, Cd, In or tetravalent Sn in r²SCAN is often half the real one."], "caution": "Some of these results are doubtful; see the notes after them.", "values": {"spontaneous_polarisation_μC_per_cm2": 12.4, "switching_barrier_upper_bound_meV_per_atom": 34.3, "polar_well_depth_upper_bound_meV_per_atom": 34.3, "ideal_switching_field_upper_bound_MV_per_cm": 45.3, "its_components_along_the_axes_μC_per_cm2": {"c": -12.4}, "quanta_between_branches_μC_per_cm2": {"c": 30.1}, "shifts_along_the_polarisation_Å": {"In1": 0.07, "In2": 0.42, "B1": -0.14, "B2": 0.25, "O1": -0.49, "O2": 0.01, "O3": -0.01, "O4": 0.49}, "reference_band_gap_eV": 1.6, "reference_energy_above_the_crystal_meV_per_atom": 34.3, "reference_structure": {"space_group": "P4_122", "cell": {"a": 7.258, "c": 9.368}, "sites": [["In", "4a", 0, 0.2628, 0], ["In", "4c", 0.2632, 0.2632, 0.375], ["B", "4b", 0.5, 0.1235, 0], ["B", "4c", 0.5744, 0.5744, 0.375], ["O", "4b", 0.5, 0.5152, 0], ["O", "4b", 0.5, 0.9395, 0], ["O", "8d", 0.2228, 0.4573, 0.8724]]}}, "structure": {"cell": {"a": 7.296, "c": 9.144}, "sites": [["In", "4a", -0.0103, 0.252, 0], ["In", "4a", 0.2304, 0.2884, 0.336], ["B", "4a", 0.1357, 0.4655, 0.7729], ["B", "4a", 0.394, 0.5399, 0.6053], ["O", "4a", 0.0436, 0.5437, 0.3105], ["O", "4a", 0.1957, 0.5049, 0.6336], ["O", "4a", 0.2628, 0.427, 0.8813], ["O", "4a", 0.4311, 0.4919, 0.4537]], "relaxed_in": "r²SCAN", "starting_structure": "a calculated one from the Alexandria database"}, "ground_state": {"method": "r²SCAN", "program": "dft", "energy_above_hull_meV_per_atom": 76, "magnetic_order": "none"}, "notes_on_the_results": {"notes": ["The shifts of the crystal's sites run from the reference to the crystal, and are measured from the mean of the O atoms. The largest shift in any direction is 0.70 Å, of O.", "The path has a gap at every point that was calculated.", "Another reference, in space group P4_122, lies 183 meV per atom above the crystal. Its unrelaxed path's barrier is 183 meV per atom. By that route the polarisation would be 42.5 μC/cm² along −c, since other atoms end in other places, and so more or less charge is carried across the crystal.", "The search went on to far references, which take a large shear, or a shift of over 1.2 Å for some atom or 0.56 Å as a root mean square. Their paths' values are printed only for comparison, since a real crystal may well not switch by so long a route.", "A far one, in space group P4_122, lies 215 meV per atom above the crystal. Its unrelaxed path's barrier is 611 meV per atom, and it carries 32.7 μC/cm².", "The remaining notes are on the crystal's structure and ground state.", "The crystal's relaxation moved far from the starting structure."]}, "run_times": {"this_property": ["r²SCAN relaxation, 9 runs (32 atoms): from 10 s (3×3×3 k-mesh, 2 steps) to 2.0 min (36 k-points, 20 steps) on 16 vCPUs (Intel Xeon), summing to 4.9 min.", "r²SCAN single point with band energies, 6 runs (32 atoms): from 9 s (36 k-points, bands at 29 k-points) to 39 s (3×3×3 k-mesh, bands at 10 k-points) on 16 vCPUs, summing to 2.0 min.", "r²SCAN single point with band energies, 2 runs (32 atoms): 14 s (36 k-points, bands at 3 k-points) and 16 s (3×3×3 k-mesh, bands at 5 k-points) on 4 vCPUs (AMD EPYC).", "r²SCAN single point with Berry-phase polarisation, 13 runs (32 atoms, 48 k-points): 15 to 18 s each on 4 vCPUs (AMD EPYC), summing to 3.5 min.", "r²SCAN single point with Berry-phase polarisation, 11 runs (32 atoms, 4×4×4 k-mesh): 8 to 34 s each on 16 vCPUs, summing to 2.4 min.", "The learned potential PET-OMat, screening of polarisation-switching paths (32 atoms, 4 paths): 34 s on 4 vCPUs (AMD EPYC).", "r²SCAN single point (32 atoms, 72 k-points): 21 s on 16 vCPUs (Intel Xeon).", "r²SCAN single point (32 atoms, 54 k-points): 20 s on 4 vCPUs (AMD EPYC).", "Together these used 2.9 vCPU-hours."]}}